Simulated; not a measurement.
{"formula": "BiIn2GaSe6", "space_group": "C2/c", "property": "Bader charges", "method": {"name": "r²SCAN+rVV10, with Bader's analysis of the density", "program": "our DFT code", "known_error": "In our tests on over 100 crystals, our DFT code's and VASP's mean charges of an element differed by 0.01 e in the median, and by about 0.3 e at most, in perchlorates, where our DFT code's match a calculation with all the electrons."}, "notes": ["Sites are numbered by element in the order of the structure's list, and are given only where an element's atoms differ by 0.05 e or more.", "A Bader charge is not an oxidation state: in a salt it's usually smaller, and in an alloy it also counts how the atoms share the space.", "Our own script averages the atoms' charges, and gives any maximum of the density on a bond between two like atoms of a non-metal or metalloid to those atoms.", "The values leave out spin–orbit coupling.", "The remaining notes are on the crystal's structure and ground state.", "Without spin–orbit coupling, the gap in r²SCAN+rVV10 of a compound of Pb, Bi or Po can be far wider than the real one, as it is in PbTe and Bi₂Te₃.", "With spin–orbit coupling a gap in r²SCAN+rVV10 is usually too narrow, so it needn't be nearer the real one than the gap without."], "caution": "The crystal's structure or ground state is in some doubt; see the notes after the results.", "values": {"mean_charges_e": {"Bi": 1.18, "In": 1.17, "Ga": 1.05, "Se": -0.76}, "charges_of_unlike_sites_e": {"Se1": -0.79, "Se2": -0.71, "Se3": -0.79}, "mean_basin_volumes_Å3": {"Bi": 25.3, "In": 19.8, "Ga": 15.2, "Se": 34.5}}, "structure": {"cell": {"a": 12.893, "b": 13.524, "c": 7.109, "beta": 111.88}, "sites": [["Bi", "4e", 0, 0.0943, 0.25], ["In", "8f", 0.1067, 0.4114, 0.1446], ["Ga", "4e", 0, 0.8272, 0.25], ["Se", "8f", 0.1329, 0.0642, 0.6788], ["Se", "8f", 0.1331, 0.2294, 0.0718], ["Se", "8f", 0.1234, 0.4102, 0.5262]], "relaxed_in": "r²SCAN+rVV10", "starting_structure": "a calculated one from the Alexandria database"}, "ground_state": {"method": "r²SCAN+rVV10", "program": "our DFT code", "energy_above_hull_meV_per_atom": 73, "magnetic_order": "none"}, "notes_on_the_results": {"notes": ["The remaining notes are on the crystal's structure and ground state.", "The crystal's strongest bonds, judged by their lengths, formed layers before its relaxation, and now form a three-dimensional network.", "The ground state's band edges weren't searched for again with spin–orbit coupling, so its gap with that may be too wide."]}, "run_times": {"this_property": ["Our DFT code, r²SCAN+rVV10 single point with Bader charges (20 atoms, 75 k-points): 30 s on 16 vCPUs (AMD EPYC)."]}}